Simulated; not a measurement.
{"formula": "CaGeSiO5", "space_group": "C2/c", "property": "point defect", "of": {"defect": "Si vacancy"}, "method": {"name": "r²SCAN supercell at one k-point, searched from several starting structures in PBEsol, corrected for its size, and set against HSE06's band edges", "program": "VASP 6.6.1, with our DFT code for the band edges and the permittivity, our DFT code for the search for higher spins, and pydefect 0.10.1 for the correction"}, "notes": ["Charges from +4 to −4 were calculated, in a supercell of 80 atoms whose images lie 9.6 Å apart. There, at one mean-value k-point, away from Γ, VASP relaxed 67 defect structures with PBEsol, and then, with r²SCAN, the best at each charge that the defect held. A relaxation stops, often at its first step in the second functional, once it is predicted to gain under 4 meV more in the first or 8 meV in the second, and that gain is counted. One that runs out of steps may have up to 50 meV left. The size correction (after Kumagai and Oba) uses a static permittivity of 9.5 to 11.9 by axis.", "The remaining notes are on the crystal's structure and ground state.", "The gap in r²SCAN is typically 20 to 30% too narrow, by our tests."], "caution": "Some of these results are doubtful; see the notes after them.", "values": {"host_band_gap_eV": 5.72, "stable_charges": [3, 2, 1, 0, -1, -2, -3, -4], "further_charges_may_be_stable": true, "transition_levels": [{"charges": "+3/+2", "above_valence_band_eV": 0.43, "below_conduction_band_eV": 5.29}, {"charges": "+2/+1", "above_valence_band_eV": 1.72, "below_conduction_band_eV": 4.0}, {"charges": "+1/0", "above_valence_band_eV": 2.33, "below_conduction_band_eV": 3.39}, {"charges": "0/-1", "above_valence_band_eV": 2.33, "below_conduction_band_eV": 3.39}, {"charges": "-1/-2", "above_valence_band_eV": 2.5, "below_conduction_band_eV": 3.22}, {"charges": "-2/-3", "above_valence_band_eV": 3.08, "below_conduction_band_eV": 2.64}, {"charges": "-3/-4", "above_valence_band_eV": 3.55, "below_conduction_band_eV": 2.18}], "formation_energy_with_fermi_level_at_valence_band_top_eV": {"+3": 1.69, "+2": 2.12, "+1": 3.84, "0": 6.17, "-1": 8.5, "-2": 11.0, "-3": 14.08, "-4": 17.63}, "formation_energy_with_fermi_level_in_mid_gap_eV": 5.28, "growth_for_these_energies": {"favours_the_defect": "most", "chemical_potentials_from_elements_at_0_K_eV": {"Si": -7.01}, "in_equilibrium_with": ["O₂ gas at 1000 K and 1 bar", "solid CaGe₂O₅ from the Materials Project", "solid CaSiO₃ from the Materials Project"]}, "opposite_growth": {"chemical_potentials_from_elements_at_0_K_eV": {"Si": -3.51}, "in_equilibrium_with": ["elemental Ge", "solid SiO₂ from the Materials Project", "solid CaSiO₃ from the Materials Project"], "adds_to_formation_energy_eV": 3.49}, "unpaired_electrons": {"+3": 1, "+2": 0, "+1": 1, "0": null, "-1": 1, "-2": 0, "-3": 1, "-4": 0}, "capture_of_a_carrier": {"charge_before": -3, "captures": "hole", "zero_phonon_line_eV": 3.08, "relaxation_energy_eV": 1.64, "mean_phonon_energy_meV": 25, "huang_rhys_factor": 64.8, "classical_barrier_to_nonradiative_capture_eV": 0.32, "emission_peak_if_radiative_eV": 1.44, "emission_width_at_300_K_eV": 0.71}}, "structure": {"cell": {"a": 6.483, "b": 8.606, "c": 6.767, "beta": 113.52}, "sites": [["Ca", "4e", 0, 0.3326, 0.25], ["Ge", "4a", 0, 0, 0], ["Si", "4e", 0, 0.6843, 0.25], ["O", "4e", 0, 0.0714, 0.25], ["O", "8f", 0.1014, 0.2063, 0.6121], ["O", "8f", 0.1887, 0.433, 0.9148]], "relaxed_in": "r²SCAN", "starting_structure": "a calculated one from the Open Quantum Materials Database"}, "ground_state": {"method": "r²SCAN", "program": "our DFT code", "energy_above_hull_meV_per_atom": 0, "magnetic_order": "none"}, "notes_on_the_results": {"notes": ["Aligned by the mean electrostatic potential, HSE06's valence-band top lies 0.87 eV below r²SCAN's, and its conduction-band bottom 0.32 eV above r²SCAN's, whose gap is 4.53 eV with the supercell's settings. Unless it is said below, a deep level stays put while those edges move, so its depth changes by that edge's shift.", "At a charge of −4, its 4 nearest O (at first 1.64 Å away) move about 0.25 Å outwards. At a charge of −3, with one unpaired electron and 91% of the atoms' spin on two O, its 4 nearest O (at first 1.64 Å away) move by up to 0.3 Å outwards. At a charge of −2, its 4 nearest O (at first 1.64 Å away) move by up to 0.3 Å outwards and 0.3 Å inwards, and two O have formed a bond of 1.47 Å. At a charge of −1, with one unpaired electron and 76% of the atoms' spin on two O, its 4 nearest O (at first 1.64 Å away) move by up to 0.3 Å outwards and 0.3 Å inwards, and two O have formed a bond of 1.48 Å. At a charge of 0, with two unpaired electrons and 84% of the atoms' spin on three O, one O atom nearby moves 1.5 Å, into the empty site, and then has 1 O at 1.37 Å.", "Where a closed shell's last filled and first empty orbitals lay close in energy and were at least partly localised, our DFT code relaxed it in r²SCAN both without spin and as a triplet. For the charge of +4, where they lay 0.12 eV apart, the triplet was then relaxed in VASP too, and there it lies 0.08 eV lower than the closed shell, and so takes its place. So the spin at +4 is unsure in r²SCAN. No state with opposed spins and no net moment was sought.", "At a charge of −3 the defect can capture a hole from the valence-band top, which frees 3.08 eV. The atoms then move, by 3.2 amu^½ Å in mass-weighted distance, and give 1.64 eV to phonons, so the emission peaks at 1.44 eV. Of that relaxation, 0.47 eV is the correction for the cell's size, mostly for the ions' polarisation beyond it. The motion and its forces are only those within the cell. By the forces that set off that motion, the phonons' mean energy is 25 meV, and so the Huang–Rhys factor is 65. That makes the band 0.48 eV wide at half its height in the cold, and 0.71 eV at 300 K. The two states' parabolas cross 0.32 eV up, which is the classical barrier to capture without light. Any error in HSE06's gap passes into these energies. Stiff modes rule the phonons' mean energy, so the Huang–Rhys factor is a lower bound. The hole is taken from its band's edge, though by this method it first traps itself in this crystal, by 0.95 eV, which would lower the zero-phonon line by as much. In our tests in GaN, this method's emission peaks were 0.15 to 0.9 eV too low.", "At a charge of −2 or above, the vacancy's holes can bond the anions around it in many ways. So further starting structures brought those anions together, or moved one towards the empty site. The most promising new structures, if any, were also relaxed in r²SCAN, and count where it finds them clearly lower. A still lower one isn't ruled out. The spin isn't settled, since with no unpaired electrons the charge of 0 lies only about 0.14 eV higher than with two.", "This method gives each carrier all of its band edge's move from r²SCAN to HSE06, or none of it, though a carrier may really take a part. Carriers that several atoms near the defect share are given none, which may leave the calculated state too low at a charge of +4, +3 and −1. So the energy at a charge of +4 turns on that, and isn't settled.", "These numbers aren't settled, and are only for information. With the Fermi level at the valence-band top, the formation energy came out at 1.92 eV at a charge of +4.", "O₂ is taken as no richer than at 1000 K and 1 bar, and all else is at 0 K. With the Fermi level less than 1.32 eV below the conduction-band bottom its energy is below zero, so it would form until it had pushed the Fermi level back.", "The size correction reaches 3.8 eV, so the energy at a charge of −3 and −4 is less sure. The level (+3/+2) lies inside r²SCAN's own valence band, and would leave the gap if it moved with that edge to HSE06's. By this method, the last hole at a charge of +3 is bound hardly more deeply, if at all, than one that traps itself in the perfect crystal, which gains 0.95 eV with its self-interaction avoided. So it may belong or pass to the host, and that charge may not be stable. The charges 0 and −1 are stable by 0.09 eV at most, which is within this method's error, so they may not all be stable. Its structure at a charge of +3, +2 and +1 isn't described here, and may differ by bonds that are broken or made. Each charge's spin was chosen at a k-point that splits degenerate levels, and in PBEsol unless another came close there or a triplet was run as above, so a higher one may be the true one. Only the nearest neighbours are listed, so longer bonds may be left out. HSE06 often makes so wide a gap too narrow, by a few tenths of an eV or, in the widest, by over 2 eV, so levels may lie further from one edge or both than is given, and one just inside the true gap may be missed. The edges' error also passes into the formation energies of charged states, and of those with a shallow or localised carrier."], "on_the_method": {"known_error": "This sort of defect wasn't checked systematically, but donors' levels deeper than 0.1 eV were 0.4 eV from measured ones on average, and anion vacancies' 0.6 eV; formation energies were 0.5 eV off for Schottky and Frenkel pairs, nearly all in halides, and a like calculation of neutral oxygen vacancies was 0.8 eV off."}}, "run_times": {"this_property": ["Our DFT code, r²SCAN single point (16 atoms, 63 k-points): 8 s on 4 vCPUs (AMD EPYC).", "Our DFT code, HSE06 single point with band energies (16 atoms, 30 k-points, bands at 1 k-point): 46 s on 16 vCPUs (AMD EPYC).", "Our DFT code, r²SCAN single point with band energies (16 atoms, 135 k-points, bands at 4 k-points): 15 s on 4 vCPUs (AMD EPYC).", "Our DFT code, r²SCAN DFPT Γ-point phonons, permittivity and Born charges with their ground state (16 atoms, 63 k-points, further k-points of its own for the field's response): 18 s on 16 vCPUs (AMD EPYC).", "pydefect, finite-size charge corrections, 68 runs: 2 to 3 s each on 4 vCPUs, summing to 2.6 min.", "Our DFT code, r²SCAN relaxation of a supercell's atoms, to compare its spins, 2 runs (79 atoms, 1 k-point): 88 s (6 steps) and 6.4 min (spin-polarised, 13 steps) on 4 vCPUs (Intel Xeon).", "Its runs, timed or not, include those on the perfect crystal, and any on an element, but not those behind its hull of competing phases."]}}